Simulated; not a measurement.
{"series": "Core levels of the products of the adsorption of the compounds MMe3 on Ru(0001), with a quarter layer of O in hcp hollows (2×2)", "what_changes": "the central atom M", "about": "These values are gathered from the members' own records, and the series may have further members that aren't given here. A pair of members is compared in the methods that have both. The methods disagree on it if two put it in opposite orders, each by more than any stated margin, and it's otherwise too close to tell if one is within that margin. Signs are counted likewise. A percentage is null where the mean size is within the margin. Agreement between methods doesn't show that they're right.", "quantities": [{"quantity": "shift of the named atom's line from the free molecule's, in eV", "methods_and_checks": ["Plane-wave PAW DFT in VASP 6.6.1, as the difference of total energies with and without a core hole, corrected on a surface for the hole's periodic images. Each functional takes the same structure, which r²SCAN+rVV10 in our DFT code relaxed, mostly from a learned potential's proposal. Each element's binding energies are tied to one measured line, so the functionals' agreement on their size shows little, and it's their changes between members that test them. The runs have a frozen core, and on our test molecules r²SCAN's 2p shifts of Al, Si, P and S were on average 6 to 7% larger than all-electron PySCF's, by up to 0.6 eV, and some metals' were off by as large a share or more. A small shift whose initial- and final-state parts nearly cancel can be off by a larger one. A member with unlike atoms of an element gives the sort that its note names. Unless the quantity names an element, that atom can be of another element from one member to the next, as the one that binds comes first. Outside metals each face has its own zero, its vacuum level, so a change of binding energy between faces includes that of their potentials, and spectra wouldn't show it as it stands. Members can differ in their site and coverage, and their own records have the known errors."], "members": [{"member": "AlMe3", "note": "2p3/2 of Al in C2H6Al, bonded to 2 C, and to O and 2 Ru of the surface; counted from free AlMe3's Al bonded to 3 C; its sort is unchecked against measurements", "r²SCAN": -1.28, "RPBE": -1.37, "PBEsol": -1.19}, {"member": "GaMe3", "note": "2p3/2 of Ga in CH3Ga, bonded to C, and to 3 Ru of the surface; counted from free GaMe3's Ga bonded to 3 C; its sort is unchecked against measurements", "r²SCAN": -1.73, "RPBE": -1.75, "PBEsol": -1.57}, {"member": "InMe3", "note": "3d5/2 of In in CH3In, bonded to C, and to 3 Ru of the surface; counted from free InMe3's In bonded to 3 C; its sort is unchecked against measurements", "r²SCAN": -1.28, "RPBE": -1.35, "PBEsol": -1.21}], "agreement": {"margin": 0.1, "all methods": {"on_each_member's_sign": {"agree": 3, "disagree": 0}, "on_each_pair's_order": {"agree": 2, "disagree": 0, "too_close_to_tell": 1}}, "RPBE against r²SCAN": {"on_each_member's_sign": {"agree": 3, "disagree": 0}, "on_each_pair's_order": {"agree": 2, "disagree": 0, "too_close_to_tell": 1}, "mean_difference": -0.06, "mean_absolute_difference_as_percent_of_the_mean_size": 4.2, "mean_absolute_difference_in_changes_between_members_as_percent_of_their_mean_size": 15.6}, "PBEsol against r²SCAN": {"on_each_member's_sign": {"agree": 3, "disagree": 0}, "on_each_pair's_order": {"agree": 2, "disagree": 0, "too_close_to_tell": 1}, "mean_difference": 0.107, "mean_absolute_difference_as_percent_of_the_mean_size": 7.5, "mean_absolute_difference_in_changes_between_members_as_percent_of_their_mean_size": 20.0}}}, {"quantity": "C 1s binding energy from the Fermi level, in eV", "methods_and_checks": ["Plane-wave PAW DFT in VASP 6.6.1, as the difference of total energies with and without a core hole, corrected on a surface for the hole's periodic images. Each functional takes the same structure, which r²SCAN+rVV10 in our DFT code relaxed, mostly from a learned potential's proposal. Each element's binding energies are tied to one measured line, so the functionals' agreement on their size shows little, and it's their changes between members that test them. The runs have a frozen core, and on our test molecules r²SCAN's 2p shifts of Al, Si, P and S were on average 6 to 7% larger than all-electron PySCF's, by up to 0.6 eV, and some metals' were off by as large a share or more. A small shift whose initial- and final-state parts nearly cancel can be off by a larger one. A member with unlike atoms of an element gives the sort that its note names. Unless the quantity names an element, that atom can be of another element from one member to the next, as the one that binds comes first. Outside metals each face has its own zero, its vacuum level, so a change of binding energy between faces includes that of their potentials, and spectra wouldn't show it as it stands. Members can differ in their site and coverage, and their own records have the known errors."], "members": [{"member": "AlMe3", "note": "1s of C in CH3, bonded to 3 H, and to 3 Ru of the surface; its sort is unchecked against measurements", "r²SCAN": 283.84, "RPBE": 283.93, "PBEsol": 284.0}, {"member": "GaMe3", "note": "1s of C in CH3, bonded to 3 H, and to Ru of the surface; its sort is unchecked against measurements", "r²SCAN": 282.42, "RPBE": 282.55, "PBEsol": 282.58}, {"member": "InMe3", "note": "1s of C in CH3, bonded to 3 H, and to Ru of the surface; its sort is unchecked against measurements", "r²SCAN": 282.56, "RPBE": 282.67, "PBEsol": 282.7}], "agreement": {"margin": 0.1, "all methods": {"on_each_member's_sign": {"agree": 3, "disagree": 0}, "on_each_pair's_order": {"agree": 3, "disagree": 0}}, "RPBE against r²SCAN": {"on_each_member's_sign": {"agree": 3, "disagree": 0}, "on_each_pair's_order": {"agree": 3, "disagree": 0}, "mean_difference": 0.11, "mean_absolute_difference_as_percent_of_the_mean_size": 0.0, "mean_absolute_difference_in_changes_between_members_as_percent_of_their_mean_size": 2.8}, "PBEsol against r²SCAN": {"on_each_member's_sign": {"agree": 3, "disagree": 0}, "on_each_pair's_order": {"agree": 3, "disagree": 0}, "mean_difference": 0.153, "mean_absolute_difference_as_percent_of_the_mean_size": 0.1, "mean_absolute_difference_in_changes_between_members_as_percent_of_their_mean_size": 1.4}}}, {"quantity": "shift from the substrate's own line, of a surface atom that the species has changed, in eV", "methods_and_checks": ["Plane-wave PAW DFT in VASP 6.6.1, as the difference of total energies with and without a core hole, corrected on a surface for the hole's periodic images. Each functional takes the same structure, which r²SCAN+rVV10 in our DFT code relaxed, mostly from a learned potential's proposal. Each element's binding energies are tied to one measured line, so the functionals' agreement on their size shows little, and it's their changes between members that test them. The runs have a frozen core, and on our test molecules r²SCAN's 2p shifts of Al, Si, P and S were on average 6 to 7% larger than all-electron PySCF's, by up to 0.6 eV, and some metals' were off by as large a share or more. A small shift whose initial- and final-state parts nearly cancel can be off by a larger one. A member with unlike atoms of an element gives the sort that its note names. Unless the quantity names an element, that atom can be of another element from one member to the next, as the one that binds comes first. Outside metals each face has its own zero, its vacuum level, so a change of binding energy between faces includes that of their potentials, and spectra wouldn't show it as it stands. Members can differ in their site and coverage, and their own records have the known errors."], "members": [{"member": "AlMe3", "note": "3d5/2 of surface Ru bonded to O and 9 Ru, and to C of the species; its sort is unchecked against measurements", "r²SCAN": 0.11, "RPBE": 0.1, "PBEsol": 0.1}, {"member": "GaMe3", "note": "3d5/2 of surface Ru bonded to 9 Ru, and to C of the species; its sort is unchecked against measurements", "r²SCAN": -0.37, "RPBE": -0.34, "PBEsol": -0.33}, {"member": "InMe3", "note": "3d5/2 of surface Ru bonded to 9 Ru, and to C of the species; its sort is unchecked against measurements", "r²SCAN": -0.36, "RPBE": -0.34, "PBEsol": -0.33}], "agreement": {"margin": 0.1, "all methods": {"on_each_member's_sign": {"agree": 2, "disagree": 0, "too_close_to_tell": 1}, "on_each_pair's_order": {"agree": 2, "disagree": 0, "too_close_to_tell": 1}}, "RPBE against r²SCAN": {"on_each_member's_sign": {"agree": 2, "disagree": 0, "too_close_to_tell": 1}, "on_each_pair's_order": {"agree": 2, "disagree": 0, "too_close_to_tell": 1}, "mean_difference": 0.0133, "mean_absolute_difference_as_percent_of_the_mean_size": 7.1, "mean_absolute_difference_in_changes_between_members_as_percent_of_their_mean_size": 8.3}, "PBEsol against r²SCAN": {"on_each_member's_sign": {"agree": 2, "disagree": 0, "too_close_to_tell": 1}, "on_each_pair's_order": {"agree": 2, "disagree": 0, "too_close_to_tell": 1}, "mean_difference": 0.02, "mean_absolute_difference_as_percent_of_the_mean_size": 9.5, "mean_absolute_difference_in_changes_between_members_as_percent_of_their_mean_size": 10.4}}}]}